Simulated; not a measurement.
{"formula": "NH4Fe(SO4)2", "space_group": "R3", "property": "refractive index and optical absorption", "method": {"name": "r²SCAN+U+rVV10 by independent particles, moved to HSE06's gap, without excitons, local fields, phonons or spin–orbit coupling", "program": "dft", "known_error": "We have no test on magnets, and in our tests on 54 other crystals with direct gaps over 1.2 eV, it missed the refractive index measured below the gap by 3% on average."}, "notes": ["In a magnet one shift for all transitions is crude, and those within an ion's own shell, which colour many such crystals, are missing. Local fields would lower the index and the absorption most for light polarised perpendicular to its layers. In our tests on four layered semiconductors, that index less the one within the layers was 0.2 to 0.6 too high, so a large birefringence may be half the real one, and a small one many times too small or of the wrong sign.", "The onsets share the error of HSE06's gap. In our tests on 44 magnetic insulators of 3d metals, HSE06 missed the measured gap, mostly an edge of absorption, by 0.7 eV on average, and was usually too wide.", "The remaining notes are on the crystal's structure and ground state.", "In our tests on oxides, the gap in r²SCAN with a U missed measured ones by 0.5 eV on average, and was about as often too wide as too narrow.", "r²SCAN+U+rVV10 can choose the wrong magnetic order, or give one to a crystal that really has none."], "caution": "Some of these results are doubtful; see the notes after them.", "values": {"refractive_index_at_long_wavelengths": 1.72, "electronic_permittivity": 2.96, "refractive_index_at_589_nm": 1.76, "birefringence_at_long_wavelengths": 0.002, "birefringence_at_589_nm": 0.004, "abbe_number": 21, "onset_of_direct_absorption_at_1_per_μm_eV": 3.83, "onset_above_band_gap_eV": 0.09, "onset_of_direct_absorption_at_10_per_μm_eV": 3.91, "direct_absorption_at_589_nm_per_μm": 0, "efficiency_of_an_ideal_solar_cell_0.5_μm_thick_by_direct_absorption_percent": 0.2}, "structure": {"cell": {"a": 4.807, "c": 23.637}, "sites": [["N", "3a", 0, 0, 0], ["H", "3a", 0, 0, 0.0432], ["H", "9b", 0.0992, 0.5496, 0.6529], ["Fe", "3a", 0, 0, 0.4927], ["S", "3a", 0, 0, 0.2303], ["S", "3a", 0, 0, 0.7545], ["O", "3a", 0, 0, 0.2922], ["O", "3a", 0, 0, 0.6935], ["O", "9b", 0.0282, 0.6364, 0.8762], ["O", "9b", 0.0566, 0.3629, 0.4432]], "relaxed_in": "r²SCAN+U+rVV10 (U = 2.5 eV on Fe)", "starting_structure": "a calculated one from the Materials Project"}, "ground_state": {"method": "r²SCAN+U+rVV10", "program": "dft", "energy_above_hull_meV_per_atom": 0, "magnetic_order": "antiferromagnetic"}, "notes_on_the_results": {"notes": ["Every transition is moved up by 1.11 eV, which makes the least direct gap 3.74 eV, as in HSE06. That is also its band gap.", "The transition across r²SCAN+U+rVV10's least direct gap is forbidden or nearly so: its Kane energy 2|p|²/m is under 0.01 eV. No transition at that point up to 3.0 eV higher has a mean Kane energy of 1 eV.", "The polarisations' onsets lie close together: their spread, from where one reaches 1 per μm to where all do, is 0.03 eV.", "Up to 11 eV, the mean ε₂, smoothed by 0.1 eV, has peaks of 2.6 at 4.2 eV, 1.5 at 5.1 eV, 1.3 at 6.9 eV and 0.47 at 8.2 eV.", "The order of its spins splits polarisations that the given structure makes alike, so the spread of the onsets is unsure, and the birefringence may owe something to that order."]}, "run_times": {"this_property": ["HSE06 single point with band energies (32 atoms, 32 k-points, bands at 4 k-points, spin-polarised): 1.7 min on 16 vCPUs (AMD EPYC).", "r²SCAN+U+rVV10 single point with independent-particle optics (32 atoms, 128 k-points, 173 bands, k·p interpolation between the k-points, spin-polarised): 2.3 min on 16 vCPUs (AMD EPYC).", "r²SCAN+U+rVV10 single point with independent-particle optics (32 atoms, 128 k-points, 1 k-point for the optics, 55 empty bands, spin-polarised): 57 s on 16 vCPUs (AMD EPYC).", "Together these used 79 vCPU-minutes."]}}